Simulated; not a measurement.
{"formula": "YPt4In", "space_group": "F-43m", "property": "orbital make-up of the electronic states", "method": {"name": "r²SCAN, with Löwdin's projections of the states", "program": "our DFT code", "known_error": "In our tests on 61 crystals, our DFT code and VASP agreed within 0.05 eV on a centre and 1 point on a share nine times in ten, but another choice of orbitals often changes a share by 10 to 60% of itself, and typically moves a centre by 0.1 eV, or by 0.3 for an early metal's d and 0.7 for a metal's p."}, "notes": ["Our DFT code projects the states on free atoms' orbitals, made orthogonal by Löwdin's method, and our own script averages over energy, so counts and shares are approximate.", "A shell's centre is the mean energy of the middle 80% of its filled states, over all its element's atoms, and its marks are the means around their 10% and 90% points. Its count includes its share of the bonds, so a formally empty shell has one too.", "Energies are from the Fermi level, and states are counted down to −12 eV, or −17 for Y 4d, In 5s and In 5p. A shell may have gaps between its marks, so its centre is a mean and needn't be a level. Weight in a distant band can pull a mark far out, and the centre too.", "Densities of states are of both spins, and are converged to about 5%, except beside narrow peaks and in dips. Those at the Fermi level are averaged over about 0.1 eV, so beside a steep edge they take in its tail.", "The rest of the states lies in shells that aren't named, such as most elements' outer s, or in no orbital, as between the atoms. Most metals' empty p shells aren't projected on, so their neighbours' counts and shares take in part of that weight.", "The d shell of Y is wide enough to take in part of the neighbours' states, so its weight in the filled states and at the Fermi level can be too high.", "These states are calculated without spin–orbit coupling, which would split In 5p and Pt 5d."], "structure": {"cell": {"a": 7.588}, "sites": [["Y", "4a", 0, 0, 0], ["Pt", "16e", 0.6246, 0.6246, 0.6246], ["In", "4c", 0.25, 0.25, 0.25]], "relaxed_in": "r²SCAN", "starting_structure": "a calculated one from the Alexandria database"}, "values": {"filled_shells": {"Y 4d": {"electrons_per_atom": 2.1, "centre_eV": -3.47, "lower_mark_eV": -6.6, "upper_mark_eV": -1.0}, "Pt 5d": {"electrons_per_atom": 9.0, "centre_eV": -3.54, "lower_mark_eV": -5.9, "upper_mark_eV": -1.3}, "In 5s": {"electrons_per_atom": 1.3, "centre_eV": -5.64, "lower_mark_eV": -8.3, "upper_mark_eV": -0.9}, "In 5p": {"electrons_per_atom": 1.9, "centre_eV": -4.25, "lower_mark_eV": -6.8, "upper_mark_eV": -0.9}}, "states_at_the_fermi_level_per_eV_per_atom": 0.59, "mean_states_per_eV_per_atom_in_ranges_from_the_fermi_level": {"−1.5 to 0 eV": 0.68, "−0.3 to 0 eV": 0.47, "0 to 0.3 eV": 0.52, "0 to 1.5 eV": 0.45}, "shares_at_the_fermi_level_percent": {"Pt 5d": 52, "In 5p": 18, "Y 4d": 10, "In 5s": 2, "the rest": 19}, "states_at_the_fermi_level_per_eV_per_atom_of_its_element": {"Y 4d": 0.34, "Pt 5d": 0.45, "In 5s": 0.056, "In 5p": 0.65}}, "ground_state": {"method": "r²SCAN", "program": "our DFT code", "energy_above_hull_meV_per_atom": 42, "magnetic_order": "none"}, "notes_on_the_results": {"notes": ["Within 1.5 eV of the Fermi level the density of states, per eV and atom and averaged over about 0.1 eV, is highest (1.23) at −1.45 eV. Within 1.5 eV of the Fermi level it is lowest (0.18) at +0.65 eV."]}, "run_times": {"this_property": ["Our DFT code, r²SCAN single point with density of states (6 atoms, 8×8×8 k-mesh, 15×15×15 k-mesh for the density of states): 25 s on 4 vCPUs (AMD EPYC)."]}}